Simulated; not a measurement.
{"formula": "Ba8In3Ga2", "space_group": "Cmmm", "property": "orbital make-up of the electronic states", "method": {"name": "r²SCAN, with Löwdin's projections of the states", "program": "our DFT code", "known_error": "In our tests on 61 crystals, our DFT code and VASP agreed within 0.05 eV on a centre and 1 point on a share nine times in ten, but another choice of orbitals often changes a share by 10 to 60% of itself, and typically moves a centre by 0.1 eV, or by 0.3 for an early metal's d and 0.7 for a metal's p."}, "notes": ["Our DFT code projects the states on free atoms' orbitals, made orthogonal by Löwdin's method, and our own script averages over energy, so counts and shares are approximate.", "A shell's centre is the mean energy of the middle 80% of its filled states, over all its element's atoms, and its marks are the means around their 10% and 90% points. Its count includes its share of the bonds, so a formally empty shell has one too.", "Energies are from the Fermi level, and states are counted down to −17 eV. A shell may have gaps between its marks, so its centre is a mean and needn't be a level. Weight in a distant band can pull a mark far out, and the centre too.", "Densities of states are of both spins, and are converged to about 5%, except beside narrow peaks and in dips. Those at the Fermi level are averaged over about 0.1 eV, so beside a steep edge they take in its tail.", "The rest of the states lies in shells that aren't named, such as most elements' outer s, or in no orbital, as between the atoms. Most metals' empty p shells aren't projected on, so their neighbours' counts and shares take in part of that weight.", "The empty d shell of Ba is projected on for the shares, and not for the counts.", "The d shell of Ba is wide enough to take in part of the neighbours' states, so its weight at the Fermi level can be too high.", "These states are calculated without spin–orbit coupling, which would split Ba 5p and In 5p."], "caution": "The crystal's structure or ground state is in some doubt; see the notes after the results.", "structure": {"cell": {"a": 11.744, "b": 16.886, "c": 5.866}, "sites": [["Ba", "4i", 0, 0.1297, 0], ["Ba", "4i", 0, 0.3672, 0], ["Ba", "8q", 0.2483, 0.3692, 0.5], ["In", "2c", 0.5, 0, 0.5], ["In", "4g", 0.2565, 0, 0], ["Ga", "4j", 0, 0.25, 0.5]], "relaxed_in": "r²SCAN", "starting_structure": "a calculated one from the Alexandria database"}, "values": {"filled_shells": {"Ba 5p": {"electrons_per_atom": 6.0, "centre_eV": -14.28, "lower_mark_eV": -14.6, "upper_mark_eV": -14.0}, "In 5s": {"electrons_per_atom": 1.7, "centre_eV": -4.91, "lower_mark_eV": -5.7, "upper_mark_eV": -3.5}, "In 5p": {"electrons_per_atom": 2.9, "centre_eV": -0.91, "lower_mark_eV": -4.0, "upper_mark_eV": -0.2}, "Ga 4s": {"electrons_per_atom": 1.7, "centre_eV": -5.31, "lower_mark_eV": -5.8, "upper_mark_eV": -4.7}, "Ga 4p": {"electrons_per_atom": 3.3, "centre_eV": -0.64, "lower_mark_eV": -2.9, "upper_mark_eV": -0.1}}, "states_at_the_fermi_level_per_eV_per_atom": 0.79, "mean_states_per_eV_per_atom_in_ranges_from_the_fermi_level": {"−1.5 to 0 eV": 0.99, "−0.3 to 0 eV": 1.12, "0 to 0.3 eV": 0.57, "0 to 1.5 eV": 0.82}, "shares_at_the_fermi_level_percent": {"Ba 5d": 38, "Ga 4p": 28, "In 5p": 27, "the rest": 7}, "states_at_the_fermi_level_per_eV_per_atom_of_its_element": {"Ba 5d": 0.49, "In 5s": 0.014, "In 5p": 0.91, "Ga 4s": 0.011, "Ga 4p": 1.42}}, "ground_state": {"method": "r²SCAN", "program": "our DFT code", "energy_above_hull_meV_per_atom": 91, "magnetic_order": "ferrimagnetic"}, "notes_on_the_results": {"notes": ["Within 1.5 eV of the Fermi level the density of states, per eV and atom and averaged over about 0.1 eV, is highest (1.29) at −0.30 eV. It stays above half of that from −1.53 to +0.08 eV, which reaches beyond those 1.5 eV. Within 1.5 eV of the Fermi level it is lowest (0.55) at +0.20 eV.", "The remaining notes are on the crystal's structure and ground state.", "DFT often gives a metal weak moments that the real one lacks, so this one's may not be real."]}, "run_times": {"this_property": ["Our DFT code, r²SCAN single point with density of states, 4 runs (13 atoms, 96 k-points, 539-point k-mesh for the density of states, spin-polarised): 2.3 to 3.0 min each on 16 vCPUs, summing to 11 min.", "Of these, the runs added for the analysis of the shells (methods run: r²SCAN) used 84 vCPU-minutes.", "Of these, the runs added for the analysis of the Fermi level (methods run: r²SCAN) used 94 vCPU-minutes.", "A calculation may also rest on runs that weren't added for it."]}}